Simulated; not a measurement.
{"title": "H₂O breaking the Ge–Ge dimer bond of (*Ge)₂(*GeH)Ge(OH), on Ge(100)-(2×1), with one H on each dimer atom", "sort": "cleavage of a dimer bond", "process": "chemical etching, by neutral molecules or atoms in a vacuum, with no ions, light or solvent", "equation": "(*Ge)₂(*GeH)Ge(OH) + H₂O(g) → (*Ge)₂Ge(OH)₂ + *GeH₂", "notation": "A star marks an atom that is bound to the rest of the solid, a dot a dangling bond, and (g) one molecule or atom in the gas.", "surface": "Ge(100)-(2×1), with one H on each dimer atom. On the reacting Ge atom, OH took the place of H.", "molecules": ["H₂O, water"], "series": [{"series": "A molecule breaks one of a surface atom's bonds (the proton's relay: none; the surface: Ge(100)-(2×1), with one H on each dimer atom; the site: 1; the bond: to *GeH (a dimer bond); the atom's end groups: (OH); the atom's bonds to the solid: 3)", "what_changes": "the etchant", "here": "H₂O"}, {"series": "A molecule breaks one of a surface atom's bonds (the etchant: H₂O; the surface: Ge(100)-(2×1), with one H on each dimer atom; the site: 1; the bond: to *GeH (a dimer bond); the atom's end groups: (OH); the atom's bonds to the solid: 3)", "what_changes": "the proton's relay", "here": "none"}, {"series": "A molecule breaks one of a surface atom's bonds (the etchant: H₂O; the proton's relay: none; the surface: Ge(100)-(2×1), with one H on each dimer atom; the site: 1; the atom's end groups: (OH); the atom's bonds to the solid: 3; the kind of bond: one to the solid)", "what_changes": "the bond", "here": "to *GeH (a dimer bond)"}, {"series": "A molecule breaks one of a surface atom's bonds (the etchant: H₂O; the proton's relay: none; the surface: Ge(100)-(2×1), with one H on each dimer atom; the site: 1; the bond: to *GeH (a dimer bond); the atom's bonds to the solid: 3)", "what_changes": "the atom's end groups", "here": "(OH)"}, {"series": "A molecule breaks one of a surface atom's bonds (the etchant: H₂O; the proton's relay: none; the atom's end groups: (OH); the atom's bonds to the solid: 3; the kind of bond: one to the solid)", "what_changes": "the surface and its site, and where an atom has unlike bonds the one that breaks", "here": "Ge(100)-(2×1), with one H on each dimer atom; site 1; (*Ge)₂(*GeH)Ge(OH); bond to *GeH (a dimer bond)"}, {"series": "A molecule breaks one of a surface atom's bonds (the etchant: H₂O; the proton's relay: none; the surface: Ge(100)-(2×1), with one H on each dimer atom; the site: 1; the atom's end groups at first: (OH); the kind of bond: one to the solid; the earlier steps' gas: H₂O)", "what_changes": "the number of earlier steps on that atom, and where an atom has unlike bonds the one that breaks", "here": "0, (*Ge)₂(*GeH)Ge(OH), bond to *GeH (a dimer bond)"}], "method": {"slab": "The slab was cut from the bulk crystal, with 7 atomic layers and an H-capped back. The lowest 2 layers and their H are held. For this record DFT relaxed all but the 32 held atoms of the slab's 81 (Ge₅₆H₂₄O), in a periodic cell of 11.31 by 11.31 Å at 90° (1.28 nm²) that is 27.5 Å high. The cell's sides and the held atoms' places were set beforehand, with our DFT code, another plane-wave PAW code.", "dft": "Plane-wave PAW DFT in VASP 6.6.1, with a cutoff of 500 eV, a 2×2 mesh of k-points shifted from Γ by 0.5 and 0.5 of a step, Gaussian smearing of 0.01 eV and a dipole correction. Each gas is one molecule in a box, at the same cutoff. The PAW datasets are VASP's Ge_GW, Ge_d, H_GW and O_GW_new, whose projectors are applied in real space on slabs. Of an element's two, the one with the d shell as valence is for its atoms in the bonds that the search named, those that leave, those bound to N, O or F before the step, and a gas's. Structures were converged on r²SCAN+rVV10's own forces, to 0.045 eV/Å unless a doubt says otherwise, by our optimiser, in which a learned potential only chooses the next point. Each energy is then a single point from a fresh start, with its total moment held at a whole number. Where a closed shell on a slab had orbitals that polarise easily, or a narrow gap, a start with opposed moments was tried too, and a triplet if that won, if the gap was narrow or, in r²SCAN+rVV10, if one atom had filled and empty levels close together. A molecule with a small gap was tried at other total moments. Other methods began from r²SCAN+rVV10's moments, and on a slab kept an open shell's total. The lowest state is given, and that search can miss a lower one. The values in HSE06-D3(BJ), rev-vdW-DF2 and RPBE are such single points on r²SCAN+rVV10's structures, and not those methods' own minima or saddles. RPBE has no dispersion term, so can put a state that dispersion binds, as it does a large adsorbed molecule, far too high. Short launches in RPBE start each run, seed its spins, and print the charges of r²SCAN+rVV10's orbitals, which they then hold still. Their energies and forces, of which VASP can warn, aren't used. HSE06's exact exchange is on VASP's coarser grid (PRECFOCK = Fast), which by an estimate puts about 1% of such cases off by 0.02 to 0.05 eV, or over 10% of a small value.", "search": "Paths were searched with the potential PET-MAD (PET-MAD-S 1.6, learned from r²SCAN without spin), with D3(BJ) added. From 1 choice of reacting atoms it relaxed 112 poses with the bonds half made, tried to climb from 16 of them to saddles, and drove the bonds from 10 other starts, and found 24 paths, repeats included. 4 of the lowest paths were then tried in DFT. The record gives one that runs downhill from the gas if there is one, and otherwise the lowest, preferring those without side reactions. Each saddle has a negative curvature in DFT, and was followed down on both sides. A lower path, or another reaction altogether, may exist. Any barrier between the gas and the path's start wasn't searched for in DFT. Beside those counts, a second search from 32 new starts, with another learned potential, offered DFT two further paths. The path that is given came from it. The lowest product was also sought by a second search, from new starts.", "clusters": "A value “on a cluster” is the slab's in HSE06-D3(BJ), plus the named method's less HSE06-D3(BJ)'s on H16Ge9O2, which is cut from each structure around the reacting atoms, with H on its 12 cut bonds. A gas is its own cluster. Those runs are PySCF's, all-electron and scalar-relativistic (X2C), with density fitting and no counterpoise correction. The functionals are in x2c-TZVPPall with added diffuse functions, and the VV10 and rVV10 terms are evaluated on densities that were converged without them. Whatever the cluster leaves out, such as most of a molecule's binding by dispersion, stays the hybrid's. As a test of the cut, the change from r²SCAN+rVV10 to HSE06-D3(BJ) in the barrier differs by 0.01 eV between cluster and slab, or 1% of that value. In six steps of deposition, ωB97M-V's values on a cluster lay a mean 0.07 eV (6%) from its values on the whole slab in our DFT code, mostly binding more, and 0.19 eV (25%) for one adsorption.", "zero_point_terms": "They are harmonic, from the vibrations of 12 atoms at and around the reacting bonds, with all the others held. DFT's are from central differences of 0.03 Å, which soften the turning of an X–H, so that a free H₂'s or HF's reads up to about 200i cm⁻¹. "}, "known_errors": ["Where 17 saddles from the same search were set against experiments, mostly for small molecules on silicon and metals, r²SCAN+rVV10's energy from the gas was off by 0.38 eV on average (70% of their mean size), and too low in 16. Against seven measured activation energies of eliminations from silanes, halodisilanes and germanes in the gas, r²SCAN+rVV10 with zero-point terms was off by 0.18 eV on average (8%), and missed our mark on the changes between like reactions (0.28 eV off, or about 100% of their mean size). On those molecules ωB97M-V (7%) and CCSD(T) (5%) met our marks. The highest step of one atom's removal didn't predict the measured activation energies of eight whole etches of Si and SiO₂, and missed our mark. Three of those, all by halogens or their atoms, had a stage for which no path to a stable product was found, and the other five were off by 0.8 eV on average (about 80%). These checks, and any counts of repeated searches, are from calculations in our DFT code, another code. The quickest 26 of 28 steps that were searched afresh in both codes had the same sort of outcome, though in one a search found only a part of the path. Their r²SCAN+rVV10 barriers and other energies differed by a mean 0.018 eV (under 2%), and by at most 0.05 eV but for two reaction energies (0.13 and 0.28 eV), whose searches probably found different products. The other 2 weren't compared.", "In a random 44 steps with a whole barrier, a harder search from another seed moved that by a mean 0.04 eV (3%), and lowered no highest saddle by over 0.05 eV, but in two it found only a barrier 0.3 or 0.5 eV (5 or 48%) higher. Of eight with a partial or stray path, it lowered one by 1.05 eV (75% of those barriers' mean). Of 11 with no barrier, it gave a saddle in one. ", "Energies are electronic ones, extrapolated to no smearing, with no zero-point, thermal or entropy terms and no spin–orbit coupling. They hold for this slab and coverage, and the slab's size wasn't varied for this case."], "reacting_bonds": {"mechanism_searched": "The reacting Ge atom gains OH, and the Ge atom from which it parts gains H.", "site_and_mechanism": "directly", "bonds_to_form": ["Ge49–O82", "Ge52–H83"], "bonds_to_break": ["O82–H83", "Ge49–Ge52"]}, "outcome": "One saddle was found on the path.", "values": [{"quantity": "barrier", "definition": "The energy of the saddle less that of the adsorbed complex. The path itself starts 0.08 eV above the latter, and no barrier between those two was calculated.", "eV": {"r²SCAN+rVV10": 1.24, "HSE06-D3(BJ)": 1.3, "rev-vdW-DF2": 1.13, "RPBE": 1.24, "ωB97M-V on a cluster": 1.32}, "agreement": "The slab's 3 methods with dispersion span 0.17 eV, or 14% of r²SCAN+rVV10's value.", "zero_point_term_to_add_eV": {"r²SCAN+rVV10": -0.01}}, {"quantity": "saddle's energy from the gas", "definition": "The energy of the saddle less that of the reactants apart. It's negative where the saddle lies below the gas's level.", "eV": {"r²SCAN+rVV10": 0.73, "HSE06-D3(BJ)": 0.84, "rev-vdW-DF2": 0.66, "RPBE": 1.16, "ωB97M-V on a cluster": 0.86}, "agreement": "The slab's 3 methods with dispersion agree on the sign, and span 0.18 eV, or 25% of r²SCAN+rVV10's value. RPBE, without dispersion, has the same sign as r²SCAN+rVV10.", "zero_point_term_to_add_eV": {"r²SCAN+rVV10": 0.06}}, {"quantity": "reverse barrier", "definition": "The energy of the saddle less that of the path's end.", "eV": {"r²SCAN+rVV10": 1.0, "HSE06-D3(BJ)": 0.99, "rev-vdW-DF2": 0.82, "RPBE": 0.83, "ωB97M-V on a cluster": 1.15}, "agreement": "The slab's 3 methods with dispersion span 0.18 eV, or 18% of r²SCAN+rVV10's value.", "zero_point_term_to_add_eV": {"r²SCAN+rVV10": 0.08}}, {"quantity": "adsorption energy", "definition": "The energy of the adsorbed complex less that of the reactants apart. It's negative where the gas binds, before it reacts. Only places near the reacting sites were searched.", "eV": {"r²SCAN+rVV10": -0.5, "HSE06-D3(BJ)": -0.46, "rev-vdW-DF2": -0.47, "RPBE": -0.07, "ωB97M-V on a cluster": -0.46}, "agreement": "The slab's 3 methods with dispersion agree on the sign, and span 0.04 eV, or 8% of r²SCAN+rVV10's value. RPBE, without dispersion, has the same sign as r²SCAN+rVV10.", "zero_point_term_to_add_eV": {"r²SCAN+rVV10": 0.08}}, {"quantity": "reaction energy", "definition": "The energy of the path's end less that of the reactants apart. It's negative where the step releases energy. The product is the minimum in which this path ends, and may not be the lowest.", "eV": {"r²SCAN+rVV10": -0.26, "HSE06-D3(BJ)": -0.15, "rev-vdW-DF2": -0.16, "RPBE": 0.33, "ωB97M-V on a cluster": -0.29}, "agreement": "The slab's 3 methods with dispersion agree on the sign, and span 0.11 eV, or 42% of r²SCAN+rVV10's value. RPBE, without dispersion, has the opposite sign to r²SCAN+rVV10.", "zero_point_term_to_add_eV": {"r²SCAN+rVV10": -0.01}}], "rate_constants": {"about": "log₁₀ of rates in s⁻¹ over one saddle at one site, by harmonic transition-state theory. Each takes its method's energies, and r²SCAN+rVV10's quantum vibrations of the atoms that the zero-point terms cover, with those under 50 cm⁻¹ raised to that. The spread is that of the methods with dispersion. It isn't the whole error, since tunnelling, other paths, anharmonic motion and the other atoms' entropy are left out. None is given where a barrier is too low for the theory, or from a molecule that the method binds by under 3kT. They haven't been checked against measurements, and aren't rates of growth or etching.", "tables": [{"of": "From the gas over the saddle. It's for a free site and an ideal gas at 1 Torr, and holds while adsorbed molecules mostly desorb again. None is given where they would mostly fill the site.", "rates": [{"celsius": 25, "log10_per_second": {"r²SCAN+rVV10": -10.9, "HSE06-D3(BJ)": -12.8, "rev-vdW-DF2": -9.6, "RPBE": -18.2, "ωB97M-V on a cluster": -13.1}, "spread_in_decades": 3.5}, {"celsius": 250, "log10_per_second": {"r²SCAN+rVV10": -5.3, "HSE06-D3(BJ)": -6.3, "rev-vdW-DF2": -4.5, "RPBE": -9.4, "ωB97M-V on a cluster": -6.5}, "spread_in_decades": 2.0}, {"celsius": 600, "log10_per_second": {"r²SCAN+rVV10": -2.1, "HSE06-D3(BJ)": -2.8, "rev-vdW-DF2": -1.7, "RPBE": -4.6, "ωB97M-V on a cluster": -2.9}, "spread_in_decades": 1.2}]}, {"of": "From the adsorbed complex over the saddle. The molecule can desorb instead, so this doesn't rank gases by how readily they react.", "rates": [{"celsius": 25, "log10_per_second": {"r²SCAN+rVV10": -8.7, "HSE06-D3(BJ)": -9.9, "rev-vdW-DF2": -6.9, "RPBE": null, "ωB97M-V on a cluster": -10.2}, "spread_in_decades": 3.3}, {"celsius": 250, "log10_per_second": {"r²SCAN+rVV10": 0.1, "HSE06-D3(BJ)": -0.6, "rev-vdW-DF2": 1.1, "RPBE": null, "ωB97M-V on a cluster": -0.8}, "spread_in_decades": 1.9}, {"celsius": 600, "log10_per_second": {"r²SCAN+rVV10": 4.7, "HSE06-D3(BJ)": 4.3, "rev-vdW-DF2": 5.3, "RPBE": null, "ωB97M-V on a cluster": 4.2}, "spread_in_decades": 1.1}]}, {"of": "Backwards from the path's end over the saddle.", "rates": [{"celsius": 25, "log10_per_second": {"r²SCAN+rVV10": -5.8, "HSE06-D3(BJ)": -5.8, "rev-vdW-DF2": -2.8, "RPBE": -3.0, "ωB97M-V on a cluster": -8.3}, "spread_in_decades": 5.5}, {"celsius": 250, "log10_per_second": {"r²SCAN+rVV10": 2.0, "HSE06-D3(BJ)": 2.0, "rev-vdW-DF2": 3.7, "RPBE": 3.6, "ωB97M-V on a cluster": 0.6}, "spread_in_decades": 3.1}, {"celsius": 600, "log10_per_second": {"r²SCAN+rVV10": 6.1, "HSE06-D3(BJ)": 6.2, "rev-vdW-DF2": 7.2, "RPBE": 7.1, "ωB97M-V on a cluster": 5.3}, "spread_in_decades": 1.9}]}]}, "notes": ["A separate search over sites and conformers found no product of this equation alone that lies more than 0.05 eV below this path's."], "states": {"about": "All of these are r²SCAN+rVV10's, unless a key names another method. An atom's number is its place in the cell, and a bonded neighbour is any atom within about 1.3 times the sum of the covalent radii, which at a saddle can be a mere contact. Energies count from the surface before the step, with any arriving gas far away. An imaginary wavenumber is from DFT's curvature along a direction that the optimiser's model gave, so its size is roughly a lower limit. A slab's gap and edges are those of the whole thin slab at its k-points, surface states and underside included, so they aren't the material's own. Those points omit Γ, so they can overstate even the slab's gap, and serve only to compare states. Where a molecule has no bound empty level, its LUMO is a state of its box. The dipole is the whole cell's, and is positive where its positive end is on top. Bader's charges are left out where their basins were doubtful, and on a slab with covalent bonds between like atoms, where their signs can mislead. Hirshfeld's are on another scale, and are usually several times smaller. ", "in_order": [{"state": "the surface before the step", "is": "a minimum", "lengths_Å": {"Ge49–Ge52": 2.51}, "stiff_vibrations_per_cm": [2048, 3786], "bonded_neighbours_Å": {"Ge49": "O80 1.80, Ge42 2.44, Ge41 2.46, Ge52 2.51", "Ge52": "H75 1.54, Ge44 2.44, Ge45 2.45, Ge49 2.51"}, "hirshfeld_charges_e": {"Ge49": 0.17, "Ge52": 0.05}, "gap_eV": {"r²SCAN+rVV10": 1.39, "HSE06-D3(BJ)": 1.75}, "band_edges_from_the_vacuum_eV": {"r²SCAN+rVV10": {"highest_filled": -4.93, "lowest_empty": -3.54}, "HSE06-D3(BJ)": {"highest_filled": -5.12, "lowest_empty": -3.37}}, "dipole_e_Å": -0.03}, {"state": "the arriving gas", "is": "a molecule of H₂O", "lengths_Å": {"O82–H83": 0.96}, "stiff_vibrations_per_cm": [1629, 3778, 3882], "bonded_neighbours_Å": {"O82": "H83 0.96, H84 0.96", "H83": "O82 0.96"}, "hirshfeld_charges_e": {"O82": -0.31, "H83": 0.15}, "homo_lumo_gap_eV": {"r²SCAN+rVV10": 7.19, "HSE06-D3(BJ)": 7.95}}, {"state": "the adsorbed complex", "is": "a minimum off the path, the lowest that was found with the gas whole, which may lie at another site", "energy_eV": -0.5, "lengths_Å": {"O82–H83": 0.96, "H84–O80": 1.82, "O82–Ge46": 3.24}, "stiff_vibrations_per_cm": [1644, 2048, 3510, 3781, 3815], "bonded_neighbours_Å": {"Ge46": "Ge53 2.44, Ge54 2.44, Ge38 2.45, Ge33 2.48", "O80": "H81 0.96, Ge49 1.83", "O82": "H83 0.96, H84 0.98", "H83": "O82 0.96", "H84": "O82 0.98"}, "hirshfeld_charges_e": {"Ge46": 0.02, "O80": -0.28, "O82": -0.28, "H83": 0.14, "H84": 0.1}, "gap_eV": {"r²SCAN+rVV10": 1.39, "HSE06-D3(BJ)": 1.75}, "dipole_e_Å": 0.07}, {"state": "the path's start", "is": "a minimum", "energy_eV": -0.43, "lengths_Å": {"Ge49–O82": 3.42, "Ge52–H83": 3.55, "O82–H83": 0.96, "Ge49–Ge52": 2.5}}, {"state": "the saddle", "is": "a saddle", "energy_eV": 0.73, "lengths_Å": {"Ge49–O82": 2.14, "Ge52–H83": 2.45, "O82–H83": 0.98, "Ge49–Ge52": 3.2}, "angles_deg": {"H83–O82–Ge49": 101, "Ge52–Ge49–O82": 70, "O82–H83–Ge52": 133, "Ge49–Ge52–H83": 51}, "stiff_vibrations_per_cm": [1503, 1929, 3345, 3716, 3753], "bonded_neighbours_Å": {"Ge49": "O80 1.83, O82 2.14, Ge41 2.44, Ge42 2.44", "Ge52": "H75 1.57, Ge45 2.44, Ge44 2.45", "O82": "H84 0.97, H83 0.98, Ge49 2.14", "H83": "O82 0.98"}, "hirshfeld_charges_e": {"Ge49": 0.25, "Ge52": -0.04, "O82": -0.18, "H83": 0.13}, "gap_eV": {"r²SCAN+rVV10": 1.42, "HSE06-D3(BJ)": 1.78}, "dipole_e_Å": 0.28}, {"state": "the path's end", "is": "a minimum", "energy_eV": -0.26, "lengths_Å": {"Ge49–O82": 1.8, "Ge52–H83": 1.53, "O82–H83": 2.53, "Ge49–Ge52": 4.35}, "stiff_vibrations_per_cm": [2059, 2135, 3768, 3777], "bonded_neighbours_Å": {"Ge49": "O82 1.80, O80 1.81, Ge41 2.43, Ge42 2.44", "Ge52": "H83 1.53, H75 1.54, Ge45 2.44, Ge44 2.44", "O82": "H84 0.96, Ge49 1.80", "H83": "Ge52 1.53"}, "hirshfeld_charges_e": {"Ge49": 0.3, "Ge52": 0.1, "O82": -0.31, "H83": -0.06}, "gap_eV": {"r²SCAN+rVV10": 1.47, "HSE06-D3(BJ)": 1.83}, "dipole_e_Å": 0.05}]}, "structures": {"about": "Positions in Å of the reacting groups and the atoms that hold them, with the vacuum along +z. The minima and saddles are r²SCAN+rVV10's. The slab is periodic in its plane, so two bonded atoms may be printed a cell apart.", "the path's start": "Ge41 4.30 4.14 14.05; Ge42 7.16 7.02 14.02; Ge44 6.98 1.48 14.05; Ge45 9.83 4.32 14.01; Ge49 6.23 5.10 15.24; Ge52 7.99 3.33 15.28; H75 8.39 3.00 16.73; O80 5.90 5.47 17.00; O82 5.55 2.83 17.70; H83 6.26 2.52 18.27; H84 5.66 3.80 17.66", "the saddle": "Ge41 4.24 4.09 13.98; Ge42 7.22 7.06 13.97; Ge44 7.05 1.53 14.08; Ge45 9.80 4.26 14.07; Ge49 5.72 5.58 15.22; Ge52 7.99 3.34 15.44; H75 8.76 2.56 16.56; O80 4.65 6.88 15.93; O82 6.08 5.13 17.28; H83 6.93 4.64 17.22; H84 6.21 5.97 17.74", "the path's end": "Ge41 4.25 4.16 14.01; Ge42 7.16 7.06 14.01; Ge44 7.02 1.46 14.04; Ge45 9.86 4.29 14.03; Ge49 5.58 5.74 15.30; Ge52 8.65 2.67 15.38; H75 9.71 1.61 15.76; O80 4.51 7.04 15.96; O82 6.16 4.87 16.76; H83 8.10 3.24 16.69; H84 6.79 5.40 17.26"}, "run_times": ["relaxations with the learned potential PET-MAD and D3(BJ) (81 atoms): 99 s on 8 vCPUs (AMD EPYC).", "search for the step's paths with the learned potential PET-MAD and D3(BJ) (84 atoms): 2,481 s on 16 vCPUs (AMD EPYC).", "starts for a second search with the learned potential PET-MAD and D3(BJ) (84 atoms): 327 s on 8 vCPUs (AMD EPYC).", "searches for saddles and their ends with a learned potential, and not DFT (84 atoms): 77 s on one shared H100.", "single points on a second search's paths with the learned potential PET-MAD and D3(BJ) (84 atoms): 111 s on 4 vCPUs (AMD EPYC).", "search for the lowest product with the learned potential PET-MAD and D3(BJ) (84 atoms): 434 s on 16 vCPUs (AMD EPYC).", "first guesses at the step's saddles with the learned potential PET-MAD and D3(BJ) (84 atoms): 282 s on 16 vCPUs (AMD EPYC).", "relaxations with a learned potential, and not DFT (84 atoms): 42 s on one shared H100.", "checks of the proposed structures with the learned potential PET-MAD and D3(BJ) (84 atoms): 18 s on 8 vCPUs (AMD EPYC).", "single points of a molecule or a capped cluster in HSE06-D3(BJ), ωB97M-V, r²SCAN+rVV10, in a triple-zeta basis, in PySCF (24 atoms): 334 s on 16 vCPUs (AMD EPYC).", "single points of a molecule or a capped cluster in HSE06-D3(BJ), ωB97M-V, r²SCAN+rVV10, in a triple-zeta basis, in PySCF (3 atoms): 12 s on 8 vCPUs (AMD EPYC).", "single points of a molecule or a capped cluster in HSE06-D3(BJ), ωB97M-V, r²SCAN+rVV10, in a triple-zeta basis, in PySCF, 3 runs (27 atoms): 285 to 347 s each on 32 vCPUs (AMD EPYC, Intel Xeon)."]}